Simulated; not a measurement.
{"formula": "LiGaSnF6", "space_group": "P312", "property": "refractive index and optical absorption", "method": {"name": "r²SCAN by independent particles, moved to HSE06's gap, without excitons, local fields, phonons or spin–orbit coupling", "program": "dft", "known_error": "In our tests on 54 crystals with direct gaps over 1.2 eV, it missed the refractive index measured below the gap by 3% on average, while Abbe numbers were about a quarter too high, and absorption near the edge was often only half the measured."}, "notes": ["The onsets rest on HSE06's gap, which is too narrow in such halides, and leave out excitons, which lower a real edge and so take back part of that error. In our tests on five, that gap lay from 1.5 eV under the measured edge of absorption to 0.3 above it.", "Coordinates of k are in the reciprocal axes of the conventional cell.", "The remaining notes are on the crystal's structure and ground state.", "The gap of a halide in r²SCAN is typically 25 to 35% too narrow, by our tests."], "caution": "Some of these results are doubtful; see the notes after them.", "values": {"refractive_index_at_long_wavelengths": 1.63, "electronic_permittivity": 2.65, "refractive_index_at_589_nm": 1.66, "refractive_index_at_589_nm_by_polarisation": {"across c": 1.65, "along c": 1.66}, "birefringence_at_long_wavelengths": 0.007, "birefringence_at_589_nm": 0.005, "abbe_number": 32, "onset_of_direct_absorption_at_1_per_μm_eV": 5.42, "onset_above_band_gap_eV": 0.21, "onset_of_direct_absorption_at_10_per_μm_eV": 5.52, "direct_absorption_at_589_nm_per_μm": 0, "efficiency_of_an_ideal_solar_cell_0.5_μm_thick_by_direct_absorption_percent": 0.0}, "structure": {"cell": {"a": 5.148, "c": 5.148}, "sites": [["Li", "1a", 0, 0, 0], ["Ga", "1c", "1/3", "2/3", 0], ["Sn", "1f", "2/3", "1/3", 0.5], ["F", "6l", 0.043, 0.3505, 0.2082]], "relaxed_in": "r²SCAN", "starting_structure": "a calculated one from the Alexandria database"}, "ground_state": {"method": "r²SCAN", "program": "dft", "energy_above_hull_meV_per_atom": 23, "magnetic_order": "none"}, "notes_on_the_results": {"notes": ["Every transition is moved up by 0.89 eV, which makes the least direct gap 5.42 eV, as in HSE06. The band gap in HSE06 is 5.21 eV, and without phonons nothing is absorbed between the two.", "The transition across r²SCAN's least direct gap, at a point near k = (0.65, −0.31, 0.16), is allowed: its Kane energy 2|p|²/m is 2.07 eV, as a mean over polarisations (3.1 across c and 0.00 along c).", "Some polarisation reaches 1 per μm at 5.42 eV, and at 5.50 eV all of them do, a spread of 0.08 eV. By axis, it is first reached at 5.42 eV across c and 5.50 eV along c.", "Up to 12 eV, the mean ε₂, smoothed by 0.1 eV, has peaks of 3.3 at 6.3 eV, 3.3 at 7.1 eV, 2.1 at 9.0 eV and 2.2 at 10.2 eV.", "Spin–orbit coupling, which is left out, narrows the least direct gap by 0.18 eV, and may move the onsets by as much."]}, "run_times": {"this_property": ["HSE06 single point with band energies (9 atoms, 4×4×4 k-mesh, bands at 2 k-points): 10 s on 16 vCPUs (AMD EPYC).", "r²SCAN single point with independent-particle optics (9 atoms, 150 k-points, 75-point k-mesh for the optics, 63 bands, k·p interpolation between the k-points): 36 s on 4 vCPUs (Intel Xeon).", "r²SCAN single point with independent-particle optics (9 atoms, 150 k-points, 1 k-point for the optics, 18 empty bands): 8 s on 4 vCPUs (Intel Xeon).", "Together these used 5.6 vCPU-minutes."]}}